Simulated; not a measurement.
{"formula": "Bi3SbTe6", "space_group": "R-3m", "property": "point defect", "of": {"defect": "Br on Te's site", "site": ["Te", "3a", 0, 0, 0]}, "method": {"name": "r²SCAN+rVV10 supercell at one k-point, searched from several starting structures in PBEsol, corrected for its size, and set against HSE06's band edges, with the energies of the states that are stable or nearly so from a larger supercell of 120 atoms", "program": "VASP 6.6.1, with our DFT code for the band edges and the permittivity, and pydefect 0.10.1 for the correction", "known_error": "Twenty donors' levels were 0.15 eV from measured ones on average, but the seven deeper than 0.1 eV were 0.4 off and the worst 1.4; formation energies were 0.5 eV off for Schottky and Frenkel pairs, nearly all in halides, and a like calculation of neutral oxygen vacancies was 0.8 eV off; those tests had no larger supercell."}, "notes": ["A DX centre isn't ruled out, since the search has missed that deep state of charge −1 in other such donors. Only the nearest neighbours are listed, so longer bonds may be left out. An element's sites are numbered in the order in which the structure lists them.", "The remaining notes are on the crystal's structure and ground state.", "The ground state's band edges weren't searched for again with spin–orbit coupling, so its gap with that may be too wide. The ground state's two gaps alone don't show whether spin–orbit coupling has inverted the bands.", "Without spin–orbit coupling, the gap in r²SCAN+rVV10 of a compound of Pb, Bi or Po can be far wider than the real one, as it is in PbTe and Bi₂Te₃.", "With spin–orbit coupling a gap in r²SCAN+rVV10 is usually too narrow, unless the bands are inverted, so it needn't be nearer the real one than the gap without."], "values": {"host_band_gap_eV": 0.71, "stable_charges": [1, 0], "transition_levels": [{"charges": "+1/0", "above_valence_band_eV": 0.71, "below_conduction_band_eV": 0.0, "kind": "shallow donor"}], "formation_energy_with_fermi_level_at_valence_band_top_eV": {"+1": -0.1, "0": 0.61, "-1": 1.79}, "formation_energy_with_fermi_level_in_mid_gap_eV": 0.26, "growth_for_these_energies": {"favours_the_defect": "most", "chemical_potentials_from_elements_at_0_K_eV": {"Br": -1.08, "Te": -0.22}, "in_equilibrium_with": ["elemental Sb", "solid BiTeBr from the Materials Project"]}}, "structure": {"cell": {"a": 8.737, "c": 31.327}, "sites": [["Bi", "18h", 0.1659, 0.8341, 0.7316], ["Sb", "6c", 0, 0, 0.3972], ["Te", "3a", 0, 0, 0], ["Te", "6c", 0, 0, 0.2126], ["Te", "9e", 0.5, 0, 0], ["Te", "18h", 0.162, 0.838, 0.5481]], "relaxed_in": "r²SCAN+rVV10", "starting_structure": "an ordered model of a disordered alloy, made by putting other elements into a structure from the Materials Project or the Crystallography Open Database and relaxing it with the learned potential PET-OMat"}, "ground_state": {"method": "r²SCAN+rVV10", "program": "our DFT code", "energy_above_hull_meV_per_atom": 0, "magnetic_order": "none"}, "notes_on_the_results": {"notes": ["Charges from +3 to −1 were calculated, in a supercell of 60 atoms whose images lie 11.6 Å apart. There, at one mean-value k-point, away from Γ, VASP relaxed 57 defect structures with PBEsol, and then, with r²SCAN+rVV10, the best at each charge that the defect held. A relaxation stops, often at its first step in the second functional, once it is predicted to gain under 4 meV more in the first or 8 meV in the second, and that gain is counted. One that runs out of steps may have up to 50 meV left. The size correction (after Kumagai and Oba) uses a static permittivity of 25 to 124 by axis. Each of three sites of Te had its own search through the charges. The numbers here are for the site Te1, on which the defect costs least in r²SCAN+rVV10, to within 0.05 eV, at a charge of +1. Of the four sites that Te has, only three were calculated.", "Aligned by the mean electrostatic potential, HSE06's valence-band top lies 0.14 eV below r²SCAN+rVV10's, and its conduction-band bottom 0.03 eV above r²SCAN+rVV10's, whose gap is 0.55 eV with the supercell's settings. These values leave out spin–orbit coupling, which narrows the ground state's gap by 0.41 eV. Unless it is said below, a deep level stays put while those edges move, so its depth changes by that edge's shift.", "With r²SCAN+rVV10, VASP also relaxed the states that are stable or nearly so in a larger supercell, of 120 atoms whose images lie 16.9 Å apart, and corrected them likewise. That changed their energies by −0.01 eV at +1. The results include those changes, while the structures and any other state's energy are the first cell's. Counting from the valence-band top, the first cell alone gave (+1/0) shallow, under 0.01 eV from the conduction-band bottom by a hydrogen-like model.", "The level (+1/0) is shallow: no deeper state of its electron was found by a search that began in PBEsol, and a hydrogen-like model with a calculated band mass of 0.19 free-electron masses binds it by under 0.01 eV. No negative state was found to be stable in the gap (though the crossing (+1/−1) lies only 0.23 eV inside the conduction band).", "At a charge of +1, it has 6 Bi at 3.33 Å, where Te had 6 Bi at 3.25 Å.", "At a charge of −1 it or the atoms near it can rearrange, but the best such structure that was found misses being stable by 0.47 eV where it comes nearest: it has 6 Bi at 3.03 to 3.58 Å, where Te had 6 Bi at 3.25 Å, and lies 0.6 Å off the site.", "The levels on the other sites are only for information, and are from r²SCAN+rVV10's energies in the first supercell, counted from HSE06's valence-band top. On Te3 it costs 0.03 eV more in mid-gap, and has (+1/0) shallow, under 0.01 eV from the conduction-band bottom by a hydrogen-like model. On Te2 it costs 0.18 eV more in mid-gap, and has (+1/0) shallow, under 0.01 eV from the conduction-band bottom by a hydrogen-like model.", "Br₂ is taken as no richer than at 1000 K and 1 bar, and all else is at 0 K. With the Fermi level less than 0.10 eV above the valence-band top its energy is below zero, so it would form until it had pushed the Fermi level back."]}, "run_times": {"this_property": ["Our DFT code, r²SCAN single point (20 atoms, 16 k-points): 9 s on 4 vCPUs (AMD EPYC).", "Our DFT code, r²SCAN single point (20 atoms, 108 k-points): 12 s on 16 vCPUs (AMD EPYC).", "Our DFT code, r²SCAN single point with band energies, 2 runs (20 atoms, 36 k-points): 12 s (bands at 14 k-points) and 15 s (bands at 39 k-points) on 16 vCPUs (AMD EPYC).", "Our DFT code, r²SCAN single point with band energies (20 atoms, 36 k-points, bands at 4 k-points): 22 s on 4 vCPUs (AMD EPYC).", "Our DFT code, HSE06 single point with band energies (20 atoms, 25 k-points, bands at 5 k-points): 4.0 min on 32 vCPUs (AMD EPYC).", "Our DFT code, r²SCAN DFPT Γ-point phonons, permittivity and Born charges with their ground state (20 atoms, 108 k-points, 108-point k-mesh for the density and further k-points of its own for the field's response): 15 min on 16 vCPUs (Intel Xeon).", "pydefect, finite-size charge corrections, 54 runs: 2 to 5 s each on 4 vCPUs, summing to 2.6 min.", "Its runs, timed or not, include those on the perfect crystal, and any on an element, but not those behind its hull of competing phases."]}}